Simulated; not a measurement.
{"formula": "HgCdO2", "space_group": "C2/m", "property": "large polarons", "method": {"name": "r²SCAN, by Fröhlich's model and Feynman's solution of it, from the band masses, the Born charges and the vibrations at Γ", "program": "dft", "known_error": "In our tests on six simple semiconductors and halides, the electrons' coupling lay within 20% of the value that follows from measurements in five (listed by Devreese, arXiv:cond-mat/0004497) and was half of it in CuCl (whose measured phonon we took from memory), and holes, edges of d or f bands and compounds of Pb, Bi or Po weren't tested."}, "notes": ["Spin–orbit coupling is left out. Where the edge is made of the p, d or f levels of Hg, it can change a mass severalfold, and the other values change with the mass.", "Masses are in electron masses, at the polar phonons' energy from each band edge, and α is the Fröhlich coupling. The model leaves out short-range forces, which can trap a carrier whatever its α.", "Here k is in the reciprocal vectors of the cell that is given.", "The remaining notes are on the crystal's structure and ground state.", "The gap of an oxide of Zn, Cd, In or tetravalent Sn in r²SCAN is often half the real one."], "caution": "Some of these results are doubtful; see the notes after them.", "values": {"electron_frohlich_coupling": 0.863, "electron_polaron_binding_meV": 41, "electron_polaron_mass_m_e": 0.43, "hole_frohlich_coupling": null, "hole_polaron_binding_meV": null, "hole_polaron_mass_m_e": null, "mean_longitudinal_polar_phonon_meV": 47}, "structure": {"cell": {"a": 6.043, "b": 3.476, "c": 6.297, "beta": 101.27}, "sites": [["Hg", "2a", 0, 0, 0], ["Cd", "2d", 0, 0.5, 0.5], ["O", "4i", 0.129, 0, 0.3139]], "relaxed_in": "r²SCAN", "starting_structure": "a calculated one from the Materials Project"}, "ground_state": {"method": "r²SCAN", "program": "dft", "energy_above_hull_meV_per_atom": 0, "magnetic_order": "none"}, "notes_on_the_results": {"notes": ["ε∞ is 5.13 and ε₀ is 8.65, and 1/ε∞ − 1/ε₀, as a mean over directions, is 0.0796. The longitudinal polar modes that screen most lie between 24 and 84 meV. One mean stands for them only roughly.", "Electrons, at Γ: the conductivity mass is 0.37, and α uses ⟨√m⟩² = 0.38. Summed over the polar modes, α is 0.86, and with a mean phonon of 47 meV the length √(ħ/2mω) is 14.6 Å. The polaron is bound by 41.0 meV, and its mass is 0.43.", "Holes, at the zone-boundary point k = (1, 0, 0): the conductivity mass is 1.2, and α uses ⟨√m⟩² = 1.5. Summed over the polar modes, α is 1.71, and with a mean phonon of 47 meV the length √(ħ/2mω) is 7.5 Å. The polaron is bound by 81.3 meV, and its mass is 1.8. With the band's anisotropy, the coupling is taken to add to the polaron's mass as α = 2.18 would in a round band. By direction and band, the masses run from about 0.77 to 11 or more, so one mass stands for them only roughly. None of these numbers for the holes counts as a value, since in r²SCAN another valley, or a flat stretch of the band, lies within 0.05 eV of their edge, and the model leaves that out.", "With so narrow a calculated gap, ε∞ and a light band's mass can be far off, and the polarons' values with them."]}, "run_times": {"this_property": ["r²SCAN DFPT Γ-point phonons, permittivity and Born charges with their ground state (4 atoms, 324 k-points, 400-point k-mesh for the field's response in a reduced basis): 87 s on 16 vCPUs (AMD EPYC).", "r²SCAN single point with band energies, 5 runs (4 atoms, 324 k-points): from 3 s (bands at 22 k-points) to 4 s (bands at 105 k-points) on 4 vCPUs (AMD EPYC), summing to 17 s.", "Together these used 24 vCPU-minutes."]}}